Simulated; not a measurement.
{"formula": "Mn6OF11", "space_group": "Cm", "property": "electronic permittivity and Born charges", "method": {"name": "HSE06 perturbation theory, with the ions held, on the structure from r²SCAN+U (U = 1.7 eV on Mn), in its magnetic order", "program": "dft", "known_error": "In our tests of HSE06 on 15 magnetic insulators, beside four in which it gave no value or didn't finish, the electronic permittivity was typically 6% from the measured one, and no crystal's mean error was much over 10%, except in two compounds of Eu, whose values were 20 and 51% too high."}, "notes": ["The indices and the reflectance, at normal incidence, hold well below the gap and above the vibrations, and the polarisability is by Clausius and Mossotti's relation. A single permittivity is a mean over directions, and the single index and the reflectance follow from the mean electronic permittivity. The principal indices are listed lowest first, and the birefringence is their spread.", "Tensors have x along a and y in the plane of a and b, and a Born tensor is that of the atom at its site's listed position, with a row for each direction of the field. An element's sites are numbered in the structure's order.", "The structure's stability wasn't tested in HSE06.", "The remaining notes are on the crystal's structure and ground state.", "In our tests on five chlorides and bromides, the gap in r²SCAN with a U was up to 1.5 eV too narrow. We have tested no fluoride, whose gap may be several eV too narrow.", "r²SCAN+U can choose the wrong magnetic order, or give one to a crystal that really has none."], "caution": "Some of these results are doubtful; see the notes after them.", "structure": {"cell": {"a": 9.39, "b": 6.897, "c": 7.513, "beta": 109.56}, "sites": [["Mn", "2a", 0, 0, 0], ["Mn", "2a", 0.0031, 0, 0.469], ["Mn", "2a", 0.3152, 0, 0.323], ["Mn", "2a", 0.3309, 0, 0.8152], ["Mn", "2a", 0.6614, 0, 0.1443], ["Mn", "2a", 0.669, 0, 0.6349], ["O", "2a", 0.0909, 0, 0.288], ["F", "2a", 0.2311, 0, 0.0215], ["F", "2a", 0.438, 0, 0.6157], ["F", "2a", 0.5509, 0, 0.3421], ["F", "2a", 0.7628, 0, 0.9338], ["F", "2a", 0.908, 0, 0.6724], ["F", "4b", 0.1621, 0.1929, 0.6383], ["F", "4b", 0.3328, 0.3098, 0.3214], ["F", "4b", 0.498, 0.1979, 0.9751]], "relaxed_in": "r²SCAN+U (U = 1.7 eV on Mn)", "starting_structure": "a calculated one from the Alexandria database"}, "values": {"electronic_permittivity": 2.71, "refractive_index": 1.65, "principal_refractive_indices": [1.554, 1.615, 1.763], "birefringence": 0.21, "reflectance_below_the_gap": 0.06, "electronic_polarisability_Å3_per_formula_unit": 19.9, "electronic_permittivity_tensor": [[2.88, 0, -0.25], [0, 2.41, 0], [-0.25, 0, 2.84]], "born_charges_e": [{"site": "Mn1", "mean": 2.32, "tensor": [[2.25, 0, 0.01], [0, 2.4, 0], [0.01, 0, 2.29]]}, {"site": "Mn2", "mean": 2.54, "tensor": [[2.71, 0, 0.1], [0, 2.43, 0], [-0.06, 0, 2.47]]}, {"site": "Mn3", "mean": 2.28, "tensor": [[2.29, 0, 0.04], [0, 2.38, 0], [0.15, 0, 2.18]]}, {"site": "Mn4", "mean": 2.43, "tensor": [[2.42, 0, -0.12], [0, 2.05, 0], [0.15, 0, 2.84]]}, {"site": "Mn5", "mean": 2.33, "tensor": [[2.58, 0, 0.09], [0, 2.09, 0], [-0.05, 0, 2.33]]}, {"site": "Mn6", "mean": 2.47, "tensor": [[2.54, 0, 0.24], [0, 2.47, 0], [0.05, 0, 2.41]]}, {"site": "O", "mean": -0.79, "tensor": [[-0.79, 0, -0.13], [0, -0.91, 0], [-0.12, 0, -0.67]]}, {"site": "F1", "mean": -1.22, "tensor": [[-1.48, 0, 0.46], [0, -0.7, 0], [0.41, 0, -1.5]]}, {"site": "F2", "mean": -1.2, "tensor": [[-1.53, 0, -0.04], [0, -0.7, 0], [0.16, 0, -1.37]]}, {"site": "F3", "mean": -1.21, "tensor": [[-1.62, 0, 0.09], [0, -0.74, 0], [0.2, 0, -1.27]]}, {"site": "F4", "mean": -1.24, "tensor": [[-1.39, 0, 0.18], [0, -0.71, 0], [-0.02, 0, -1.61]]}, {"site": "F5", "mean": -1.57, "tensor": [[-1.97, 0, 0.9], [0, -0.66, 0], [0.87, 0, -2.08]]}, {"site": "F6", "mean": -1.18, "tensor": [[-0.76, 0.13, -0.15], [-0.07, -1.56, -0.09], [-0.48, -0.2, -1.21]]}, {"site": "F7", "mean": -1.19, "tensor": [[-1.28, -0.51, -0.54], [-0.19, -1.57, -0.05], [-0.1, 0.24, -0.71]]}, {"site": "F8", "mean": -1.21, "tensor": [[-0.96, 0.04, -0.22], [0, -1.58, -0.05], [-0.29, -0.26, -1.09]]}]}, "ground_state": {"method": "r²SCAN+U", "program": "dft", "energy_above_hull_meV_per_atom": 28, "magnetic_order": "ferrimagnetic"}, "notes_on_the_results": {"notes": ["Where the gap without exact exchange is narrow or closed, as it is here, HSE06's electronic permittivity can be far off.", "The remaining notes are on the crystal's structure and ground state.", "Another structure of this formula, one from the Materials Project in space group P-1, lies 17 meV per atom below the crystal."]}, "run_times": {"this_property": ["HSE06 single point (18 atoms, 45 k-points, spin-polarised): 7.2 min on 16 vCPUs (Intel Xeon).", "HSE06 DFPT permittivity and Born charges with their ground state (18 atoms, 45 k-points, further k-points of its own for the field's response, spin-polarised): 16 min on 32 vCPUs (Intel Xeon).", "Together these used 10 vCPU-hours."]}}